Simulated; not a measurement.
{"formula": "LaGeBO5", "space_group": "P3_1", "property": "point defect", "of": {"defect": "O vacancy", "site": ["O", "3a", 0.0137, 0.0571, 0.11]}, "method": {"name": "HSE06 supercell at one k-point, with the atoms held where r²SCAN left them after a search in PBEsol, and corrected for its size", "program": "VASP 6.6.1, with our DFT code for the band gap and the permittivities, and pydefect 0.10.1 for the correction", "known_error": "Seven anion vacancies' levels were 0.5 eV from measured ones on average."}, "notes": ["The remaining notes are on the crystal's structure and ground state.", "The gap in r²SCAN is typically 20 to 30% too narrow, by our tests."], "caution": "Some of these results are doubtful; see the notes after them.", "values": {"host_band_gap_eV": 6.09, "stable_charges": [2, 0], "further_charges_may_be_stable": true, "transition_levels": [{"charges": "+2/0", "above_valence_band_eV": 4.22, "below_conduction_band_eV": 1.88}]}, "structure": {"cell": {"a": 7.016, "c": 6.866}, "sites": [["La", "3a", 0.0017, 0.412, 0], ["Ge", "3a", 0.4207, 0.006, 0.167], ["B", "3a", 0.0144, 0.8992, 0.9736], ["O", "3a", 0.0137, 0.0571, 0.11], ["O", "3a", 0.1394, 0.6126, 0.6728], ["O", "3a", 0.1549, 0.3479, 0.3452], ["O", "3a", 0.3266, 0.1419, 0.3257], ["O", "3a", 0.5478, 0.3897, 0.6564]], "relaxed_in": "r²SCAN", "starting_structure": "a measured one from the Crystallography Open Database"}, "ground_state": {"method": "r²SCAN", "program": "our DFT code", "energy_above_hull_meV_per_atom": 0, "magnetic_order": "none"}, "notes_on_the_results": {"notes": ["Charges from +2 to 0 were calculated, in a supercell of 72 atoms whose images lie 9.8 Å apart. There, at one mean-value k-point, away from Γ, VASP relaxed nine defect structures with PBEsol, and then, with r²SCAN, the best at each charge that the defect held. A relaxation stops, often at its first step in the second functional, once it is predicted to gain under 4 meV more in the first or 8 meV in the second, and that gain is counted. One that runs out of steps may have up to 50 meV left. The size correction (after Kumagai and Oba) uses a static permittivity of 11.3 to 11.8 by axis. Of three sites it is on the one that is lowest at a charge of +2, by 0.25 and 0.70 eV in PBEsol. Its other charges were started only there, and on another site its levels may differ. Of the five sites that O has, only three were calculated.", "VASP then ran HSE06 on three of the defect's structures and on the perfect cell, with the atoms held. Those are the states that were stable in r²SCAN or might become so, and the hybrid hasn't tested any other charge. The valence-band top is the perfect cell's highest level, moved by r²SCAN's step from its k-point to the true top, and the gap of 6.1 eV is HSE06's by our DFT code.", "As the Fermi level rises through the gap, the defect's charge goes from +2 to 0. (+2/0) lies 4.22 eV above the valence-band top and 1.88 eV below the conduction-band bottom. It takes more than one electron at once (negative U), and there the charge +1 lies 0.66 eV higher. No negative state was found to be stable in the gap.", "Counting from the valence-band top, the study from r²SCAN's energies, in the same gap, has (+2/0) at 4.12 eV.", "At a charge of +2, its 2 nearest B (at first 1.45 Å away) move about 0.5 Å outwards. At a charge of 0, its 2 nearest B (at first 1.45 Å away) move by 0.2 to 0.4 Å inwards.", "Much of the conduction-band bottom lies on La, whose 4f levels r²SCAN misplaces, so the defect's levels are less sure than usual. No run was made at a negative charge, since the search stops where PBEsol shows no level of the defect's own for more electrons, so such a state isn't ruled out.", "HSE06 often makes so wide a gap too narrow, by a few tenths of an eV or, in the widest, by over 2 eV, so levels may lie further from one edge or both than is given, and one just inside the true gap may be missed."]}, "run_times": {"this_property": ["Our DFT code, r²SCAN single point (24 atoms, 4×4×4 k-mesh): 19 s on 4 vCPUs (Intel Xeon 6975P-C).", "Our DFT code, HSE06 single point with band energies (24 atoms, 18 k-points, bands at 2 k-points): 72 s on 16 vCPUs (AMD EPYC).", "Our DFT code, r²SCAN single point with band energies (24 atoms, 80 k-points, bands at 4 k-points): 22 s on 4 vCPUs (AMD EPYC).", "Our DFT code, r²SCAN DFPT Γ-point phonons, permittivity and Born charges with their ground state (24 atoms, 4×4×4 k-mesh, further k-points of its own for the field's response): 65 s on 16 vCPUs (AMD EPYC).", "pydefect, finite-size charge corrections, 10 runs: 2 to 4 s each on 4 vCPUs, summing to 27 s.", "Its runs, timed or not, include those on the perfect crystal, and the semilocal search for the defect's structures."]}}